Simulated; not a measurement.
{"formula": "NaCdZn2F7", "space_group": "Imma", "property": "relaxed structure and formation energy", "method": {"name": "r²SCAN", "program": "dft", "known_error": "On oxides and halides in our tests, it missed measured formation enthalpies by 0.07 eV per atom and volumes by 1% on average. Its competing phases and elements may have used any of our builds. Put on one zero, their energies agreed within 0.13 meV per atom in nine of ten, but about one magnetic run in fifty ended in another state."}, "notes": ["A learned potential took the relaxation's first steps, and DFT finished it. No distortion of lower symmetry was looked for, except any that an order of spins or orbitals brings, so the crystal may be unstable against one.", "The hull is built from a list of measured and predicted phases of these elements, in the same method. Most of those were relaxed by a learned potential and then loosely by DFT, which in a few left the potential's cell as it was.", "A label such as Zn1 counts that element's sites, in the structure's order.", "The formation energy is relative to bcc Na, hcp Cd, hcp Zn and F₂ molecules.", "Our list of phases has no other structure of this formula, so none was compared.", "The relaxed crystal is itself among the listed phases, one from the Materials Project.", "The gap of a halide in r²SCAN is typically 25 to 35% too narrow, by our tests."], "values": {"formation_energy_eV_per_atom": -2.634, "energy_above_hull_meV_per_atom": 13, "cohesive_energy_eV_per_atom": 3.66, "band_gap_eV": 3.35, "gap_is_direct": true, "least_direct_gap_eV": 3.35, "density_g_per_cm3": 4.86, "volume_Å3_per_atom": 12.41, "magnetic_order": "none", "dimensions_of_bonding": 3, "is_polar": false, "nearest_neighbours_Å": {"Zn–F": 2.0, "Cd–F": 2.19, "Na–F": 2.27}, "neighbours": {"Na": "8 F (2 at 2.27 and 6 at 2.54 Å)", "Cd": "8 F (2 at 2.19, 4 at 2.43 and 2 at 2.50 Å)", "Zn1 and Zn2": "6 F at 2.00 to 2.03 Å [ZnF₆ octahedron, angles 80 to 100°]", "F1": "2 Cd at 2.19 Å and 2 Na at 2.27 Å", "F2": "2 Zn at 2.00 Å (133° apart) and 2 Na at 2.54 Å", "F3": "2 Zn at 2.01 Å (128° apart) and 2 Cd at 2.50 Å", "F4": "2 Zn at 2.02 and 2.03 Å (128° apart), 1 Cd at 2.43 Å and 1 Na at 2.54 Å"}, "shortest_distances_of_other_pairs_Å": {"Na–Na": 3.6, "Cd–Zn": 3.6, "Zn–Zn": 3.6, "Na–Cd": 3.64, "Na–Zn": 3.64, "Cd–Cd": 3.67}, "lowest_mixture_of_other_formulas": [{"formula": "NaZnF3", "space_group": "Pnma", "share_of_atoms": 0.455, "formation_energy_eV_per_atom": -2.77, "structure_is_from": "the Materials Project"}, {"formula": "CdF2", "space_group": "Fm-3m", "share_of_atoms": 0.273, "formation_energy_eV_per_atom": -2.495, "structure_is_from": "the Materials Project"}, {"formula": "ZnF2", "space_group": "P4_2/mnm", "share_of_atoms": 0.273, "formation_energy_eV_per_atom": -2.591, "structure_is_from": "the Materials Project"}], "energy_above_that_mixture_meV_per_atom": 13}, "structure": {"cell": {"a": 7.209, "b": 7.341, "c": 10.315}, "sites": [["Na", "4c", 0.25, 0.25, 0.25], ["Cd", "4a", 0, 0, 0], ["Zn", "4b", 0, 0, 0.5], ["Zn", "4d", 0.25, 0.25, 0.75], ["F", "4e", 0, 0.25, 0.1158], ["F", "4e", 0, 0.25, 0.4234], ["F", "4e", 0, 0.25, 0.8361], ["F", "16j", 0.2159, 0.0442, 0.6227]], "relaxed_in": "r²SCAN", "before_relaxation": {"source": "a calculated one from the Materials Project", "space_group": "Imma", "cell": {"a": 7.361, "b": 7.469, "c": 10.522}, "sites": [["Na", "4c", 0.25, 0.25, 0.25], ["Cd", "4a", 0, 0, 0], ["Zn", "4b", 0, 0, 0.5], ["Zn", "4d", 0.25, 0.25, 0.75], ["F", "4e", 0, 0.25, 0.1166], ["F", "4e", 0, 0.25, 0.4222], ["F", "4e", 0, 0.25, 0.8368], ["F", "16j", 0.2148, 0.0447, 0.6228]]}}, "notes_on_the_results": {"notes": ["Through its 8 F, Na shares edges with 2 Na, 4 Cd and 6 Zn. Through its 8 F, Cd shares edges with 4 Na, 2 Cd and 6 Zn. Through its 6 F, Zn1 shares edges with 4 Na and 2 Cd, and corners with 6 Zn (Zn–F–Zn 128 to 133°). Through its 6 F, Zn2 shares edges with 2 Na and 4 Cd, and corners with 6 Zn (Zn–F–Zn 128°).", "No moments survive from a start with parallel spins.", "The band gap is direct, at Γ."]}, "run_times": {"relaxation_and_ground_state": ["The learned potential PET-MAD, first guess at the structure, which DFT may not use (22 atoms): 16 s on 4 vCPUs (AMD EPYC).", "r²SCAN single point, 2 runs (22 atoms): 34 s (5×5×5 k-mesh) and 40 s (48 k-points, spin-polarised) on 4 vCPUs (Intel Xeon).", "r²SCAN relaxation (22 atoms, 48 k-points, 4 steps): 4 s on 16 vCPUs (AMD EPYC).", "r²SCAN single point with band energies (22 atoms, 45 k-points, bands at 54 k-points): 13 s on 16 vCPUs (Intel Xeon).", "r²SCAN single point with band energies (22 atoms, 45 k-points, bands at 4 k-points): 14 s on 4 vCPUs (Intel Xeon).", "Together these used 11 vCPU-minutes."]}}